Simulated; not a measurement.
{"formula": "SeI2", "space_group": "Fd-3m", "property": "effective masses", "method": {"name": "r²SCAN+rVV10 without spin–orbit coupling or phonons, as the bare bands' conductivity masses, averaged over each edge's carriers at 300 K", "program": "The DFT code and BoltzTraP2 26.3.1"}, "notes": ["The distance to the next band is the least at one k-point, among the states within 0.1 eV of the edge.", "Spin–orbit coupling on its heavy atoms can change the masses markedly.", "Spin–orbit coupling splits a degenerate valence top, and in our tests on nine cubic crystals made the holes' density-of-states mass 1.8 times lighter."], "caution": "Some of these results are doubtful; see the notes after them.", "values": {"electron_mass_mₑ": 0.2, "electron_density_of_states_mass_mₑ": 0.19, "effective_density_of_conduction_states_at_300_K_per_cm3": 2.1e+18, "conduction_bottom_at": "Γ", "distance_to_the_next_conduction_band_eV": 3.2, "hole_mass_mₑ": 1.1, "hole_density_of_states_mass_mₑ": 4.6, "effective_density_of_valence_states_at_300_K_per_cm3": 2.5e+20, "valence_top_at": "X", "distance_to_the_next_valence_band_eV": 0.0}, "structure": {"origin_choice": 2, "cell": {"a": 12.697}, "sites": [["Se", "8a", 0.125, 0.125, 0.125], ["I", "16c", 0, 0, 0]], "relaxed_in": "r²SCAN+rVV10", "starting_structure": "a calculated one from the Open Quantum Materials Database"}, "ground_state": {"method": "r²SCAN+rVV10", "program": "dft", "energy_above_hull_meV_per_atom": 163, "magnetic_order": "none"}, "notes_on_the_results": {"notes": ["Two bands meet at the valence top, to within 5 meV.", "The gap of these bands, 0.12 eV, is well under HSE06's with spin–orbit coupling, 0.51, so a light band's mass is probably too light.", "The remaining notes are on the crystal's structure and ground state.", "Another structure of this formula, one from the Materials Project in space group P4_2/mnm, whose strongest bonds, judged by their lengths, form chains, lies 33 meV per atom below the crystal.", "In r²SCAN+rVV10, a gap as narrow as this crystal's is often half the real one, or less."], "on_the_method": {"known_error": "These bands' gap is far from HSE06's, which our tests don't cover, and a light band's mass can then be off by a factor of two or more."}}, "run_times": {"this_property": ["r²SCAN+rVV10 single point with band energies, 3 runs (6 atoms, 4×4×4 k-mesh): from 12 s (bands at 10 k-points) to 21 s (bands at 39 k-points) on 4 vCPUs (Intel Xeon), summing to 47 s.", "r²SCAN+rVV10 single point with band energies, 4 runs (6 atoms, 4×4×4 k-mesh): from 16 s (bands at 108 k-points) to 26 s (bands at 320 k-points) on 16 vCPUs (Intel Xeon), summing to 82 s.", "BoltzTraP2, band interpolation and Boltzmann transport (6 atoms, 3 bands, 194 irreducible k-points): 6 s on 4 vCPUs (AMD EPYC).", "Together these used 25 vCPU-minutes."]}}